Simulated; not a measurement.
{"formula": "C32H30Ag2N4O8", "space_group": "P-1", "property": "relaxed structure and formation energy", "method": {"name": "r²SCAN+rVV10", "program": "dft", "known_error": "On molecular and organic crystals with hydrogen in our tests, none with a Hubbard U, it put 14 formation energies 0.1 eV per atom below their measured enthalpies, and made volumes 5% too small, on average. Its competing phases and elements may have used any of our builds. Put on one zero, their energies agreed within 0.13 meV per atom in nine of ten, but about one magnetic run in fifty ended in another state."}, "notes": ["The hull is built from a list of measured and predicted phases of these elements, in the same method. Most of those were relaxed by a learned potential and then loosely by DFT, which in a few left the potential's cell as it was.", "In our tests the cohesive energies of 22 transition metals missed by 0.4 eV per atom on average, and a compound carries its elements' errors in proportion.", "The formation energy leaves out zero-point energy, which matters with so much hydrogen.", "An organic compound can lie far above the hull and still keep, since its bonds change only over high barriers.", "The groups are judged by their atoms' distances, and leave out bonds to metals.", "A label such as C1 counts that element's sites, in the structure's order.", "The formation energy is relative to fcc Ag, graphite, O₂ molecules, N₂ molecules and H₂ molecules.", "Our list of phases has no other structure of this formula, so none was compared.", "r²SCAN+rVV10 puts Cu's and Ag's filled d levels too high, so such a compound's gap is typically 0.6 to 1.1 eV too narrow, and can close."], "structure": {"cell": {"a": 6.877, "b": 9.302, "c": 11.355, "alpha": 89.28, "beta": 95.56, "gamma": 107.85}, "sites": [["Ag", "2i", 0.2567, 0.4823, 0.458], ["C", "2i", 0.1363, 0.3515, 0.0803], ["C", "2i", 0.1428, 0.3523, 0.2026], ["C", "2i", 0.1439, 0.3557, 0.8208], ["C", "2i", 0.1493, 0.3623, 0.6995], ["C", "2i", 0.2439, 0.9677, 0.3063], ["C", "2i", 0.2346, 0.4856, 0.891], ["C", "2i", 0.2373, 0.4819, 0.0213], ["C", "2i", 0.2854, 0.9926, 0.0903], ["C", "2i", 0.324, 0.6168, 0.7101], ["C", "2i", 0.3255, 0.6186, 0.8319], ["C", "2i", 0.3438, 0.601, 0.2139], ["C", "2i", 0.3429, 0.6086, 0.0923], ["C", "2i", 0.3073, 0.0055, 0.8735], ["C", "2i", 0.3725, 0.983, 0.2036], ["C", "2i", 0.3955, 0.9995, 0.9907], ["C", "2i", 0.4205, 0.0152, 0.779], ["O", "2i", 0.0086, 0.1696, 0.4524], ["O", "2i", 0.0757, 0.995, 0.2859], ["O", "2i", 0.3097, 0.9261, 0.4041], ["O", "2i", 0.4352, 0.2446, 0.5295], ["N", "2i", 0.2379, 0.4906, 0.6443], ["N", "2i", 0.245, 0.4753, 0.2691], ["H", "2i", 0.0116, 0.0892, 0.3977], ["H", "2i", 0.1081, 0.8729, 0.5007], ["H", "2i", 0.048, 0.2485, 0.0327], ["H", "2i", 0.0648, 0.2524, 0.2496], ["H", "2i", 0.071, 0.247, 0.8577], ["H", "2i", 0.0835, 0.2617, 0.6447], ["H", "2i", 0.1279, 0.9946, 0.078], ["H", "2i", 0.1482, 1.0026, 0.8568], ["H", "2i", 0.2888, 0.1965, 0.5082], ["H", "2i", 0.3953, 0.7179, 0.6622], ["H", "2i", 0.3981, 0.7249, 0.8787], ["H", "2i", 0.4284, 0.714, 0.0551], ["H", "2i", 0.428, 0.6968, 0.271], ["H", "2i", 0.3513, 0.0208, 0.6898], ["H", "2i", 0.5004, 0.8351, 0.4567]], "relaxed_in": "r²SCAN+rVV10", "before_relaxation": {"source": "a measured one from the Crystallography Open Database", "space_group": "P-1", "cell": {"a": 7.144, "b": 9.612, "c": 11.423, "alpha": 90.46, "beta": 94.92, "gamma": 108.78}, "sites": [["Ag", "2i", 0.2444, 0.4719, 0.458], ["C", "2i", 0.1611, 0.3501, 0.0801], ["C", "2i", 0.1663, 0.3515, 0.2005], ["C", "2i", 0.1683, 0.3524, 0.823], ["C", "2i", 0.171, 0.3565, 0.7029], ["C", "2i", 0.2336, 0.9674, 0.3002], ["C", "2i", 0.2357, 0.481, 0.8922], ["C", "2i", 0.2375, 0.4789, 0.0219], ["C", "2i", 0.2858, 0.9901, 0.0864], ["C", "2i", 0.3024, 0.6058, 0.7112], ["C", "2i", 0.3038, 0.6096, 0.8321], ["C", "2i", 0.3145, 0.598, 0.2134], ["C", "2i", 0.3136, 0.6053, 0.093], ["C", "2i", 0.3212, 0.0035, 0.8713], ["C", "2i", 0.3628, 0.9824, 0.1992], ["C", "2i", 0.3994, 0.9984, 0.9889], ["C", "2i", 0.437, 0.0142, 0.7799], ["O", "2i", 0.0012, 0.1777, 0.4466], ["O", "2i", 0.0776, 0.9999, 0.2807], ["O", "2i", 0.2878, 0.921, 0.3947], ["O", "2i", 0.4625, 0.2384, 0.521], ["N", "2i", 0.2357, 0.4817, 0.6461], ["N", "2i", 0.2428, 0.4735, 0.2686], ["H", "2i", 0.012, 0.112, 0.401], ["H", "2i", 0.092, 0.852, 0.51], ["H", "2i", 0.1056, 0.2615, 0.0371], ["H", "2i", 0.1136, 0.2627, 0.2365], ["H", "2i", 0.1207, 0.2624, 0.8582], ["H", "2i", 0.1257, 0.2682, 0.6591], ["H", "2i", 0.1554, 0.9899, 0.0732], ["H", "2i", 0.1897, 0.9997, 0.8559], ["H", "2i", 0.349, 0.181, 0.498], ["H", "2i", 0.3504, 0.6941, 0.6737], ["H", "2i", 0.3509, 0.6996, 0.8737], ["H", "2i", 0.3646, 0.6959, 0.0593], ["H", "2i", 0.3683, 0.685, 0.2586], ["H", "2i", 0.3838, 0.0191, 0.7034], ["H", "2i", 0.465, 0.814, 0.462]]}}, "values": {"formation_energy_eV_per_atom": -0.24, "energy_above_hull_meV_per_atom": 186, "cohesive_energy_eV_per_atom": 5.04, "band_gap_eV": 1.63, "gap_is_direct": false, "least_direct_gap_eV": 1.66, "density_g_per_cm3": 1.97, "volume_Å3_per_atom": 9.05, "magnetic_order": "none", "covalent_groups_of_non_metals_per_formula_unit": {"C10H8N2": 2, "C12H6O4": 1, "H2O": 4}, "dimensions_of_bonding": 1, "is_polar": false, "nearest_neighbours_Å": {"O–H": 0.98, "C–H": 1.08, "C–O": 1.26, "C–N": 1.34, "C–C": 1.37, "Ag–N": 2.13}, "neighbours": {"Ag": "2 N at 2.13 and 2.14 Å (174° apart) and 3 O (1 at 2.76, 1 at 2.88 and 1 at 2.91 Å)", "C1, C3, C8, C10, C12, C13 and C16": "1 H at 1.08 Å and 2 C at 1.37 to 1.42 Å (C–C–C 120 to 122°)", "C2, C4, C9 and C11": "1 H at 1.08 Å, 1 N at 1.34 Å and 1 C at 1.38 Å (N–C–C 122 to 123°)", "C5": "2 O at 1.26 Å (125° apart) and 1 C at 1.51 Å", "C6, C7, C14 and C15": "3 C at 1.38 to 1.51 Å", "O1 and O4": "2 H at 0.98 Å (107 to 108° apart) and 1 Ag at 2.76 to 2.88 Å", "O2 and O3": "1 C at 1.26 Å", "N1 and N2": "2 C at 1.34 Å (118° apart) and 1 Ag at 2.13 to 2.14 Å", "H1": "1 O at 0.98 Å, facing 1 O at 1.72 Å (O–H···O 162°)", "H2, H9 and H15": "1 O at 0.98 Å, facing 1 O at 1.80 to 1.91 Å (O–H···O 159 to 172°)", "H3, H4, H5, H6, H7, H8, H10, H11, H12, H13 and H14": "1 C at 1.08 Å"}, "shortest_distances_of_other_pairs_Å": {"Ag–C": 3.02, "Ag–Ag": 3.31}, "lowest_mixture_of_other_formulas": [{"formula": "C", "share_of_atoms": 0.414}, {"formula": "NH3·H2O", "space_group": "Pbca", "share_of_atoms": 0.368, "formation_energy_eV_per_atom": -0.675}, {"formula": "H2O", "space_group": "R-3", "share_of_atoms": 0.158, "formation_energy_eV_per_atom": -1.067, "structure_is_from": "the Materials Project"}, {"formula": "CH4", "space_group": "I-43m", "share_of_atoms": 0.033, "formation_energy_eV_per_atom": -0.258, "structure_is_from": "the Materials Project"}, {"formula": "Ag", "share_of_atoms": 0.026}], "energy_above_that_mixture_meV_per_atom": 186}, "measured": ["Measured at 298 K: a = 7.144 Å, b = 9.612 Å, c = 11.423 Å, α = 90.46°, β = 94.92° and γ = 108.78° (Sun et al., Acta Crystallographica C, 2009; COD 2017396). The relaxed volume is 6.9% smaller. In the measured cell, the relaxed fractional coordinates put every atom but H within 0.25 Å of its measured place, and every H within 0.52 Å. A measured place of H is often rough, above all where it was found with X-rays, which hardly see H and put it too near the atom that it is bonded to."], "notes_on_the_results": {"notes": ["DFT reaches this structure both by itself and after a learned potential has taken the relaxation's first steps. No distortion of lower symmetry was looked for, except any that an order of spins or orbitals brings, so the crystal may be unstable against one.", "Its volume ends 7% smaller than in the measured structure from which it began. The calculation leaves out thermal and zero-point expansion.", "Through its 3 O and 2 N, Ag shares an edge with 1 Ag. That count leaves out C.", "The strongest bonds, judged by their lengths, form chains and separate C₁₂H₆O₄ and H₂O groups, and the shortest contact between those is O–H at 1.72 Å. Between atoms other than H it is O–O at 2.67 Å.", "No moments survive from a start with parallel spins.", "The band gap is indirect, from the zone-boundary point k = (0, 0, 0.5) to the zone-boundary point k = (0, 0.5, 0). The least direct gap lies at the zone-boundary point k = (0, 0.5, 0). Here k is in the reciprocal axes of the conventional cell."]}, "run_times": {"relaxation_and_ground_state": ["The learned potential PET-MAD, first guess at the structure, which DFT may not use (76 atoms): 65 s on 4 vCPUs (AMD EPYC).", "r²SCAN+rVV10 single point, 2 runs (76 atoms, 12 k-points, spin-polarised): 15 to 19 s each on 16 vCPUs (AMD EPYC).", "r²SCAN+rVV10 relaxation, 5 runs (76 atoms): from 17 s (18 k-points, 2 steps) to 39 s (12 k-points, 11 steps) on 16 vCPUs (AMD EPYC), summing to 2.5 min.", "r²SCAN+rVV10 single point with band energies, 2 runs (76 atoms, 18 k-points): 37 s (bands at 62 k-points) and 53 s (bands at 95 k-points) on 16 vCPUs (AMD EPYC).", "Together these used 77 vCPU-minutes."]}}